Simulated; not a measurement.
{"formula": "C17H17NO4Zn", "space_group": "C2", "property": "electric field gradients and quadrupole couplings", "method": {"name": "r²SCAN+rVV10", "program": "dft", "known_error": "In our tests on 74 crystals, 83 quadrupole couplings of various elements lay typically 10% from the measured ones, and within 25% four times in five, though small ones can be far off."}, "notes": ["The gradients are for atoms at rest. Vzz is the tensor's principal value of largest size. A coupling is the size of eQVzz/h, for the isotope's tabulated quadrupole moment Q (Stone, IAEA, INDC(NDS)-0833, 2021). A site's number counts its element's sites in the structure's order.", "Our tests had no ²H, and no ¹⁴N in a molecule. Where water or a CH₃, NH₃ or NH₄ group turns, a measured coupling is an average, and can be far smaller.", "The remaining notes are on the crystal's structure and ground state.", "The gap in r²SCAN+rVV10 is typically 20 to 30% too narrow, by our tests."], "caution": "Some of these results are doubtful; see the notes after them.", "structure": {"cell": {"a": 32.761, "b": 6.404, "c": 7.316, "beta": 90.54}, "sites": [["N", "4c", 0.1713, -0.0063, 0.1531], ["H", "4c", -0.0089, 0.7253, 0.2815], ["H", "4c", 0.0201, 0.0431, 0.1388], ["H", "4c", 0.0181, 0.3895, 0.7997], ["H", "4c", 0.0361, 0.064, 0.634], ["H", "4c", 0.038, 0.46, 0.4181], ["H", "4c", 0.072, 0.5922, 0.9595], ["H", "4c", 0.0937, 0.0997, 0.1354], ["H", "4c", 0.1065, 0.9314, 0.6452], ["H", "4c", 0.1123, 0.515, 0.4131], ["H", "4c", 0.1435, 0.4611, 0.9633], ["H", "4c", 0.1456, 0.813, 0.9369], ["H", "4c", 0.1568, 0.1338, 0.1605], ["H", "4c", 0.1623, 0.9002, 0.422], ["H", "4c", 0.17, 0.6964, 0.2669], ["H", "4c", 0.1818, 0.0299, 0.695], ["H", "4c", 0.1941, 0.2114, 0.8677], ["H", "4c", 0.2026, 0.5557, 0.514], ["Zn", "4c", 0.2328, 0.0557, 0.2352], ["C", "4c", 0.0239, 0.7485, 0.279], ["C", "4c", 0.0401, 0.927, 0.1997], ["C", "4c", 0.0494, 0.3346, 0.7994], ["C", "4c", 0.0501, 0.6005, 0.3557], ["C", "4c", 0.0593, 0.1509, 0.7083], ["C", "4c", 0.0821, 0.9585, 0.198], ["C", "4c", 0.0796, 0.4479, 0.8897], ["C", "4c", 0.0921, 0.6313, 0.3529], ["C", "4c", 0.0992, 0.0775, 0.7128], ["C", "4c", 0.1085, 0.8112, 0.2742], ["C", "4c", 0.1196, 0.3744, 0.8926], ["C", "4c", 0.1297, 0.187, 0.8067], ["C", "4c", 0.1541, 0.8453, 0.2847], ["C", "4c", 0.1716, 0.0945, 0.8252], ["C", "4c", 0.1718, 0.9145, 0.9654], ["C", "4c", 0.2106, 0.7873, 0.9394], ["C", "4c", 0.2212, 0.4267, 0.4618], ["O", "4c", 0.207, 0.3258, 0.3283], ["O", "4c", 0.2103, 0.6599, 0.8086], ["O", "4c", 0.2409, 0.8207, 0.0415], ["O", "4c", 0.2451, 0.8898, 0.4597]], "relaxed_in": "r²SCAN+rVV10", "starting_structure": "a measured one from the Crystallography Open Database"}, "values": {"sites": {"N": {"Vzz_1e21_V_per_m2": -8.36, "asymmetry": 0.22, "Vzz_axis": "at 71° to the line to its nearest atom, an H", "isotope": "14N", "quadrupole_coupling_size_MHz": 4.13, "highest_NQR_line_MHz": 3.32}, "H1": {"Vzz_1e21_V_per_m2": 2.87, "asymmetry": 0.06, "isotope": "2H", "quadrupole_coupling_size_MHz": 0.199, "highest_NQR_line_MHz": 0.152}, "H2": {"Vzz_1e21_V_per_m2": 2.9, "asymmetry": 0.05, "isotope": "2H", "quadrupole_coupling_size_MHz": 0.2, "highest_NQR_line_MHz": 0.153}, "H3": {"Vzz_1e21_V_per_m2": 2.89, "asymmetry": 0.06, "isotope": "2H", "quadrupole_coupling_size_MHz": 0.2, "highest_NQR_line_MHz": 0.153}, "H4": {"Vzz_1e21_V_per_m2": 2.87, "asymmetry": 0.06, "isotope": "2H", "quadrupole_coupling_size_MHz": 0.198, "highest_NQR_line_MHz": 0.151}, "H5": {"Vzz_1e21_V_per_m2": 2.88, "asymmetry": 0.06, "isotope": "2H", "quadrupole_coupling_size_MHz": 0.199, "highest_NQR_line_MHz": 0.152}, "H6": {"Vzz_1e21_V_per_m2": 2.84, "asymmetry": 0.06, "isotope": "2H", "quadrupole_coupling_size_MHz": 0.197, "highest_NQR_line_MHz": 0.15}, "H7": {"Vzz_1e21_V_per_m2": 2.85, "asymmetry": 0.08, "isotope": "2H", "quadrupole_coupling_size_MHz": 0.197, "highest_NQR_line_MHz": 0.152}, "H8": {"Vzz_1e21_V_per_m2": 2.85, "asymmetry": 0.07, "isotope": "2H", "quadrupole_coupling_size_MHz": 0.197, "highest_NQR_line_MHz": 0.151}, "H9": {"Vzz_1e21_V_per_m2": 2.82, "asymmetry": 0.07, "isotope": "2H", "quadrupole_coupling_size_MHz": 0.195, "highest_NQR_line_MHz": 0.15}, "H10": {"Vzz_1e21_V_per_m2": 2.86, "asymmetry": 0.07, "isotope": "2H", "quadrupole_coupling_size_MHz": 0.198, "highest_NQR_line_MHz": 0.152}, "H11": {"Vzz_1e21_V_per_m2": 2.61, "asymmetry": 0.04, "isotope": "2H", "quadrupole_coupling_size_MHz": 0.18, "highest_NQR_line_MHz": 0.137}, "H12": {"Vzz_1e21_V_per_m2": 3.5, "asymmetry": 0.14, "isotope": "2H", "quadrupole_coupling_size_MHz": 0.242, "highest_NQR_line_MHz": 0.19}, "H13": {"Vzz_1e21_V_per_m2": 2.67, "asymmetry": 0.07, "isotope": "2H", "quadrupole_coupling_size_MHz": 0.185, "highest_NQR_line_MHz": 0.142}, "H14": {"Vzz_1e21_V_per_m2": 2.61, "asymmetry": 0.07, "isotope": "2H", "quadrupole_coupling_size_MHz": 0.18, "highest_NQR_line_MHz": 0.138}, "H15": {"Vzz_1e21_V_per_m2": 2.71, "asymmetry": 0.04, "isotope": "2H", "quadrupole_coupling_size_MHz": 0.187, "highest_NQR_line_MHz": 0.142}, "H16": {"Vzz_1e21_V_per_m2": 2.61, "asymmetry": 0.02, "isotope": "2H", "quadrupole_coupling_size_MHz": 0.18, "highest_NQR_line_MHz": 0.136}, "H17": {"Vzz_1e21_V_per_m2": 2.55, "asymmetry": 0.07, "isotope": "2H", "quadrupole_coupling_size_MHz": 0.176, "highest_NQR_line_MHz": 0.135}, "Zn": {"Vzz_1e21_V_per_m2": 4.22, "asymmetry": 0.49, "isotope": "67Zn", "quadrupole_coupling_size_MHz": 12.5, "highest_NQR_line_MHz": 3.58}, "C1": {"Vzz_1e21_V_per_m2": 2.91, "asymmetry": 0.14}, "C2": {"Vzz_1e21_V_per_m2": 3.05, "asymmetry": 0.14}, "C3": {"Vzz_1e21_V_per_m2": 2.82, "asymmetry": 0.17}, "C4": {"Vzz_1e21_V_per_m2": 3.01, "asymmetry": 0.14}, "C5": {"Vzz_1e21_V_per_m2": 3.06, "asymmetry": 0.15}, "C6": {"Vzz_1e21_V_per_m2": 2.82, "asymmetry": 0.07}, "C7": {"Vzz_1e21_V_per_m2": 3.13, "asymmetry": 0.08}, "C8": {"Vzz_1e21_V_per_m2": 2.7, "asymmetry": 0.17}, "C9": {"Vzz_1e21_V_per_m2": 2.78, "asymmetry": 0.19}, "C10": {"Vzz_1e21_V_per_m2": 2.76, "asymmetry": 0.39}, "C11": {"Vzz_1e21_V_per_m2": 2.75, "asymmetry": 0.19}, "C12": {"Vzz_1e21_V_per_m2": 2.92, "asymmetry": 0.32}, "C13": {"Vzz_1e21_V_per_m2": 2.6, "asymmetry": 0.33}, "C14": {"Vzz_1e21_V_per_m2": 1.32, "asymmetry": 0.93}, "C15": {"Vzz_1e21_V_per_m2": 2.26, "asymmetry": 0.24}, "C16": {"Vzz_1e21_V_per_m2": 3.9, "asymmetry": 0.37}, "C17": {"Vzz_1e21_V_per_m2": 4.35, "asymmetry": 0.54}, "O1": {"Vzz_1e21_V_per_m2": -11.0, "asymmetry": 0.65, "isotope": "17O", "quadrupole_coupling_size_MHz": 6.79, "highest_NQR_line_MHz": 1.9}, "O2": {"Vzz_1e21_V_per_m2": -9.97, "asymmetry": 0.9, "isotope": "17O", "quadrupole_coupling_size_MHz": 6.17, "highest_NQR_line_MHz": 1.66}, "O3": {"Vzz_1e21_V_per_m2": -10.2, "asymmetry": 0.73, "isotope": "17O", "quadrupole_coupling_size_MHz": 6.34, "highest_NQR_line_MHz": 1.75}, "O4": {"Vzz_1e21_V_per_m2": -10.6, "asymmetry": 0.8, "isotope": "17O", "quadrupole_coupling_size_MHz": 6.58, "highest_NQR_line_MHz": 1.8}}}, "ground_state": {"method": "r²SCAN+rVV10", "program": "dft", "energy_above_hull_meV_per_atom": 150, "magnetic_order": "none"}, "notes_on_the_results": {"notes": ["By Löwdin's projections, N's p orbital along the axis of Vzz holds 1.69 electrons, and the two across it 1.21 each on average. These counts move charge from anions to cations, so they compare only between sites with like neighbours, and to about 0.03 electron. In our tests such counts followed large changes of a gradient, but not always those of about 10%.", "Where the asymmetry is near 1, Vzz's sign and axis say little.", "The remaining notes are on the crystal's structure and ground state.", "Its volume ends 6% smaller than in the measured structure from which it began. The calculation leaves out thermal and zero-point expansion."]}, "run_times": {"this_property": ["r²SCAN+rVV10 single point with electric field gradients (80 atoms, 60 k-points): 40 s on 16 vCPUs (AMD EPYC).", "r²SCAN+rVV10 single point (80 atoms, 60 k-points): 73 s on 16 vCPUs (AMD EPYC).", "Together these used 30 vCPU-minutes."]}}